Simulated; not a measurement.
{"formula": "La2CuAu", "space_group": "Pmn2_1", "property": "orbital make-up of the electronic states", "method": {"name": "r²SCAN, with Löwdin's projections of the states", "program": "our DFT code", "known_error": "In our tests on 61 crystals, our DFT code and VASP agreed within 0.05 eV on a centre and 1 point on a share nine times in ten, but another choice of orbitals often changes a share by 10 to 60% of itself, and typically moves a centre by 0.1 eV, or by 0.3 for an early metal's d and 0.7 for a metal's p."}, "notes": ["Our DFT code projects the states on free atoms' orbitals, made orthogonal by Löwdin's method, and our own script averages over energy, so counts and shares are approximate.", "A shell's centre is the mean energy of the middle 80% of its filled states, over all its element's atoms, and its marks are the means around their 10% and 90% points. Its count includes its share of the bonds, so a formally empty shell has one too.", "Energies are from the Fermi level, and states are counted down to −12 eV, or −17 for La 5d. A shell may have gaps between its marks, so its centre is a mean and needn't be a level. Weight in a distant band can pull a mark far out, and the centre too.", "Densities of states are of both spins, and are converged to about 5%, except beside narrow peaks and in dips. Those at the Fermi level are averaged over about 0.1 eV, so beside a steep edge they take in its tail.", "The rest of the states lies in shells that aren't named, such as most elements' outer s, or in no orbital, as between the atoms. Most metals' empty p shells aren't projected on, so their neighbours' counts and shares take in part of that weight.", "The d shell of La is wide enough to take in part of the neighbours' states, so its weight in the filled states and at the Fermi level can be too high.", "The f shell of La is empty in the free atom, so its count is mixed in from other states, and its weight in the filled states and at the Fermi level depends much on the projection.", "These states are calculated without spin–orbit coupling, which would split Au 5d."], "caution": "The crystal's structure or ground state is in some doubt; see the notes after the results.", "values": {"filled_shells": {"La 5d": {"electrons_per_atom": 2.3, "centre_eV": -1.89, "lower_mark_eV": -5.2, "upper_mark_eV": -0.2}, "La 4f": {"electrons_per_atom": 0.1, "centre_eV": -1.93, "lower_mark_eV": -5.3, "upper_mark_eV": -0.2}, "Cu 3d": {"electrons_per_atom": 9.7, "centre_eV": -3.11, "lower_mark_eV": -3.5, "upper_mark_eV": -2.8}, "Au 5d": {"electrons_per_atom": 9.5, "centre_eV": -5.24, "lower_mark_eV": -5.6, "upper_mark_eV": -4.6}}, "states_at_the_fermi_level_per_eV_per_atom": 0.53, "mean_states_per_eV_per_atom_in_ranges_from_the_fermi_level": {"−1.5 to 0 eV": 0.65, "−0.3 to 0 eV": 0.76, "0 to 0.3 eV": 0.79, "0 to 1.5 eV": 1.24}, "shares_at_the_fermi_level_percent": {"La 5d": 69, "La 4f": 8, "Cu 3d": 2, "Au 5d": 2, "the rest": 19}, "states_at_the_fermi_level_per_eV_per_atom_of_its_element": {"La 5d": 0.73, "La 4f": 0.083, "Cu 3d": 0.047, "Au 5d": 0.043}}, "structure": {"cell": {"a": 4.754, "b": 7.66, "c": 5.803}, "sites": [["La", "2a", 0, 0.0671, 0], ["La", "2a", 0, 0.5665, 0.2447], ["Cu", "2a", 0, 0.2139, 0.4989], ["Au", "2a", 0, 0.7132, 0.7463]], "relaxed_in": "r²SCAN", "starting_structure": "a calculated one from the Open Quantum Materials Database"}, "ground_state": {"method": "r²SCAN", "program": "our DFT code", "energy_above_hull_meV_per_atom": 12, "magnetic_order": "none"}, "notes_on_the_results": {"notes": ["Within 1.5 eV of the Fermi level the density of states, per eV and atom and averaged over about 0.1 eV, is highest (1.66) at +1.00 eV. Within 1.5 eV of the Fermi level it is lowest (0.14) at the lower end of that range.", "The remaining notes are on the crystal's structure and ground state.", "Learned potentials relaxed some other structures of this formula and put them higher, and DFT didn't calculate them, so one may still be lower."]}, "run_times": {"this_property": ["Our DFT code, r²SCAN single point with density of states (8 atoms, 240 k-points, 1,512-point k-mesh for the density of states): 61 s on 16 vCPUs (AMD EPYC)."]}}